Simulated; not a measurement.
{"formula": "Sr5(AsO4)3F", "space_group": "P6_3/m", "property": "surface energy and band edges", "of": {"face": "(1 0 -1 1)", "termination": "half a plane of O, with Sr at 0.44 Å, O at 0.91 Å, half a plane of O at 1.00 Å and SrAsO at 1.39 Å beneath it as cut"}, "method": {"name": "r²SCAN on a slab, with HSE06 for the band edges that are marked so", "program": "dft", "known_error": "In our tests on ten faces, ionisation energies were on average 0.4 eV off in HSE06 and 0.8 in r²SCAN, and up to 1.1 and 1.7 too low (MgO), and seven faces' affinities 0.3 and 0.4 eV off on average, and up to 0.9 and 1.2; the surface energy is untested."}, "notes": ["The band edges are the crystal's own, and leave out the face's states in the gap.", "The cut isn't flat, but goes round some atoms.", "The cut breaks 14.0 Sr–O (2.51 to 2.81 Å) and 1.8 Sr–F (2.45 Å) bonds per nm², for the two new faces together.", "The slab is bare and stoichiometric. A learned potential (PET-OMat) chose its cut and starting positions, from which r²SCAN relaxed it, with its middle held. A reconstruction may have been missed.", "The remaining notes are on the crystal's structure and ground state.", "The gap in r²SCAN is typically 20 to 30% too narrow, by our tests."], "caution": "Some of these results are doubtful; see the notes after them.", "structure": {"cell": {"a": 10, "c": 7.423}, "sites": [["Sr", "4f", "1/3", "2/3", 0.0008], ["Sr", "6h", 0.0104, 0.25, 0.25], ["As", "6h", 0.3997, 0.3684, 0.25], ["O", "6h", 0.1624, 0.6776, 0.25], ["O", "6h", 0.5299, 0.1251, 0.25], ["O", "12i", 0.0914, 0.3433, 0.5675], ["F", "2a", 0, 0, 0.25]], "relaxed_in": "r²SCAN", "starting_structure": "a measured one from the Crystallography Open Database", "slab": {"atoms": 126, "thickness_A": 16.9, "surface_cell": {"a": 10.0, "b": 12.45, "gamma": 66.3}}}, "values": {"surface_energy_J_per_m2": 0.75, "ionisation_energy_eV": 6.27, "electron_affinity_eV": 1.32, "ionisation_energy_hse06_eV": 7.1, "electron_affinity_hse06_eV": 1.0, "gap_at_face_eV": 4.46, "filled_surface_states_above_valence_top_eV": 0.3, "empty_surface_states_below_conduction_bottom_eV": 0.19, "tensile_surface_stress_averaged_over_directions_N_per_m": 0.0, "outer_atoms_move_out_from_slab_middle_A": {"O": -0.06}}, "ground_state": {"method": "r²SCAN", "program": "dft", "energy_above_hull_meV_per_atom": 0, "magnetic_order": "none"}, "notes_on_the_results": {"notes": ["Relaxing forms new Sr–F bonds of 2.54 Å in place of severed ones.", "It moves F atoms by up to 1.4 Å, so the values are of a face that has rearranged, and may no longer end as it was cut."]}, "run_times": {"this_property": ["The learned potential PET-OMat, first guess at the structure, which DFT may not use (42 atoms): 14 s on 4 vCPUs (Intel Xeon).", "The learned potential PET-OMat, screening and relaxations of candidate slabs, 4 runs: from 3.3 min (at most 128 atoms, 1 face) to 15 min (at most 200 atoms, 6 faces) on 16 vCPUs, summing to 35 min.", "r²SCAN relaxation in a fixed cell, 5 runs (cell with vacuum): from 46 s (84 atoms, 4 k-points, 5 steps) to 3.6 min (126 atoms, 4 k-points, 7 steps) on 16 vCPUs (Intel Xeon), summing to 8.3 min.", "r²SCAN single point, 7 runs (cell with vacuum): from 13 s (84 atoms, 4 k-points) to 2.5 min (126 atoms, 6 k-points) on 16 vCPUs, summing to 8.4 min.", "r²SCAN single point, 3 runs (42 atoms): from 55 s to 1.8 min (both of those: 30 k-points) on 4 vCPUs (Intel Xeon), summing to 4.3 min.", "r²SCAN single point with band energies, 2 runs (126 atoms, cell with vacuum): 92 s (9 k-points, bands at 6 k-points) and 3.4 min (6 k-points, bands at 14 k-points) on 16 vCPUs (Intel Xeon).", "r²SCAN single point with band energies, 2 runs (42 atoms, bands at 1 k-point): 52 s (12 k-points) and 76 s (3×3×3 k-mesh) on 4 vCPUs (Intel Xeon).", "HSE06 single point with band energies (42 atoms, 12 k-points, bands at 1 k-point): 37 s on 16 vCPUs (Intel Xeon).", "HSE06 single point, 2 runs (84 atoms, cell with vacuum): 2.0 min (4 k-points) and 2.1 min (2 k-points) on 16 vCPUs (Intel Xeon).", "Together these used 17 vCPU-hours.", "These runs were for 3 cuts of its faces together."]}}